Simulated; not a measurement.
{"formula": "Co", "space_group": "Fm-3m", "property": "lattice thermal conductivity", "of": {"temperature_K": 600}, "method": {"name": "the phonons' Boltzmann equation with three-phonon, four-phonon and isotope scattering but none by electrons or spins, and wave-like tunnelling between branches, on forces from r²SCAN", "program": "The DFT code, phono3py 4.13 and FourPhonon 1.3, with our own scripts for the force constants", "known_error": "In our test on six metals, against the lattice's part in published calculations that have the electrons' scattering, three came within 15% and three were about 2 to 4 times too high, and four carbides and nitrides that we checked for their high values were 4 to 9 times too high."}, "notes": ["The conductivity is a mean over directions, for the perfect lattice as it is at 0 K, whether or not that survives to this temperature.", "The force constants were fitted to the forces in 66 randomly displaced supercells.", "The forces are those of its ferromagnetic order at 0 K. Heat that the spins carry is left out, and so is their scattering of phonons.", "In r²SCAN the crystal has no gap, or one of under 0.1 eV. Heat that electrons carry, which is most of a good metal's, is left out, and so is their scattering of phonons. In our test, InAs, InSb and black phosphorus, whose calculated gaps are under 0.1 eV, came within 13% of their measured conductivities. Cu, TiC and θ-TaN came within 15% of the lattice's part in published calculations that have that scattering, but W was 4 times as high. Al was about 2 to 3.5 times as high as published even without it.", "The strongest bonds set the cubic forces' share, which says little of a loosely held atom.", "The carriers' medians are weighted by the heat that each mode carries, and that of the free path needn't be the product of the other two. These medians follow whichever modes still carry the heat, so more scattering can raise them.", "Branches are counted from the lowest at each wavevector.", "The phonons' mesh has 29,791 wavevectors, and a listed mode's share of the heat is that of all its equivalent wavevectors together. The modes nearest Γ also stand for the longer waves that the mesh misses, so their shares, and those of the lowest frequencies, depend on the mesh. The four-phonon rates are sampled at random, so the lifetime and share of a mode that is scattered mostly that way can be far off.", "Tunnelling between branches is in the conductivity, and is left out of the shares of the heat and of the medians. Tunnelling isn't calculated again for any figure in grains, with one isotope or without four-phonon scattering.", "The grains' walls are taken to scatter every phonon.", "The heat capacity and the diffusivity too are the vibrations' alone.", "The supercells' electrons are smeared by 0.2 eV, which weakens any anomaly that comes from the Fermi surface.", "Wavevectors q are in the reciprocal axes of the conventional cell.", "The remaining notes are on the crystal's structure and ground state.", "A real form can lie above another if it is made at high pressure or temperature. DFT can also misrank two forms, as r²SCAN puts rutile above anatase, and hcp Co above bcc.", "r²SCAN can give a metal moments that are too large, or that the real one lacks, and can choose the wrong order."], "values": {"conductivity_W_per_m_K": 22, "isotopically_pure_conductivity_W_per_m_K": 22, "conductivity_in_100_nm_grains_W_per_m_K": 19, "lattice_thermal_diffusivity_mm2_per_s": 5.9, "isochoric_heat_capacity_MJ_per_m3_K": 3.74, "heat_carriers": {"median_free_path_nm": 11, "median_speed_km_per_s": 2.8, "median_lifetime_ps": 3.4, "percent_of_heat_capacity_that_carries_half_the_heat": 17}, "frequency_below_which_heat_is_carried_cm-1": {"50%": 176, "90%": 231}, "percent_of_heat_by_frequency_cm-1": {"0 to 25": 1, "25 to 50": 4, "50 to 75": 3, "75 to 100": 4, "100 to 125": 6, "125 to 150": 11, "150 to 175": 19, "175 to 200": 22, "200 to 225": 16, "225 to 250": 10, "over 250": 3}, "percent_of_heat_by_branch": {"1": 30, "2": 44, "3": 27}, "modes_that_carry_the_most_heat": [{"branch": 3, "at": "q = (2/31, 0, 0)", "equivalent_wavevectors": 6, "frequency_cm-1": 33, "speed_km_per_s": 5.4, "lifetime_ps": 69, "percent_of_heat": 1.2}, {"branch": 3, "at": "q = (1/31, 1/31, 1/31)", "equivalent_wavevectors": 8, "frequency_cm-1": 35, "speed_km_per_s": 6.6, "lifetime_ps": 20, "percent_of_heat": 0.8}, {"branch": 3, "at": "q = (7/31, 5/31, 3/31)", "equivalent_wavevectors": 48, "frequency_cm-1": 171, "speed_km_per_s": 5.3, "lifetime_ps": 6.7, "percent_of_heat": 0.7}, {"branch": 3, "at": "q = (6/31, 4/31, 4/31)", "equivalent_wavevectors": 24, "frequency_cm-1": 159, "speed_km_per_s": 5.7, "lifetime_ps": 9.2, "percent_of_heat": 0.5}, {"branch": 1, "at": "q = (3/31, 1/31, 1/31)", "equivalent_wavevectors": 24, "frequency_cm-1": 33, "speed_km_per_s": 3.9, "lifetime_ps": 16, "percent_of_heat": 0.5}, {"branch": 3, "at": "q = (5/31, 3/31, 1/31)", "equivalent_wavevectors": 48, "frequency_cm-1": 112, "speed_km_per_s": 6.0, "lifetime_ps": 3.3, "percent_of_heat": 0.4}, {"branch": 1, "at": "q = (1/31, 1/31, 1/31)", "equivalent_wavevectors": 8, "frequency_cm-1": 17, "speed_km_per_s": 3.1, "lifetime_ps": 52, "percent_of_heat": 0.4}, {"branch": 2, "at": "q = (1/31, 1/31, 1/31)", "equivalent_wavevectors": 8, "frequency_cm-1": 17, "speed_km_per_s": 3.1, "lifetime_ps": 52, "percent_of_heat": 0.4}], "heat_capacity_weighted_anharmonic_linewidth_percent_of_frequency": 1.4, "cubic_forces_at_classical_thermal_displacements_percent_of_harmonic": 22, "four_phonon_percent_of_heat_carrying_phonons_scattering": 30, "tunnelling_percent_of_conductivity": 1}, "structure": {"cell": {"a": 3.513}, "sites": [["Co", "4a", 0, 0, 0]], "relaxed_in": "r²SCAN", "starting_structure": "a measured one from the Crystallography Open Database"}, "ground_state": {"method": "r²SCAN", "program": "dft", "energy_above_hull_meV_per_atom": 6, "magnetic_order": "ferromagnetic"}, "notes_on_the_results": {"notes": ["The conductivity would be 112% higher without four-phonon scattering, and 23% lower in the relaxation-time approximation. The rise without four-phonon scattering is more than those collisions' share suggests, partly since it rests on modes with little other scattering, which are sampled coarsely.", "A separate calculation of its harmonic spectrum, by frozen waves, found no imaginary mode at its own wavevectors.", "The remaining notes are on the crystal's structure and ground state.", "The crystal lies 6 meV per atom above another structure of this formula, one from the Materials Project in space group Im-3m."]}, "run_times": {"this_property": ["Drawing of randomly displaced supercells: 1 s on 4 vCPUs (AMD EPYC).", "r²SCAN single point, 70 runs (spin-polarised): from 49 s (16 atoms, 112 k-points) to 29 min (30 atoms, 180 k-points) on 16 vCPUs, summing to 5.2 h.", "phono3py and FourPhonon, phonon Boltzmann transport with three-phonon scattering and randomly sampled four-phonon processes, after a fit of force constants to given forces (1 atom, 29,791 three-phonon q-points): 3.2 min on 16 vCPUs (AMD EPYC).", "Together these used 83 vCPU-hours."]}}